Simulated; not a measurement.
{"title": "A matched pair for the selective deposition of Ru: Ru(tmm)(CO)₃, with ethanedithiol as the inhibitor, on TiN(100) and on SiO₂", "precursor": "Ru(tmm)(CO)₃ [tricarbonyl(trimethylenemethane)ruthenium]", "inhibitor": "ethanedithiol [1,2-ethanedithiol]", "series": ["Selective deposition: Ru(tmm)(CO)₃ [tricarbonyl(trimethylenemethane)ruthenium], after each inhibitor, on two surfaces. The first is bare TiN(100), and the second is amorphous SiO₂ with 4.1 OH per nm²"], "method": "Plane-wave PAW DFT, on periodic slabs. Learned potentials quenched any glass and proposed the poses and paths, and r²SCAN+rVV10 refined the lowest, so it gives the structures, bond lengths and charges. The other functionals' energies are single points on those structures, with hybrids only where the slab has a gap. A lower pose or path may exist, and only a few sorts of first reaction were searched. On a layer those were up to three sorts at what is left of the surface, and one attack on the inhibitor.", "known_errors": "Such calculations failed our test of whether they predict a measured selectivity. A kinetic rule, which we fixed beforehand, turned their energies into a call of growth on one surface, on the other, or with no selectivity. It was right for 22 of 50 published cases (44%), where always saying “no selectivity” is right for 25. Of the 25 selective cases it got 6 and had 3 backwards, and it called 9 of the other 25 selective. Where all the functionals agreed it was right for 19 of 38. On 24 further cases it got 11, as does that same guess. This tests the slabs, the energies and that rule together, and says nothing of any one energy's accuracy. The simpler comparisons of rates that are given here weren't tested themselves, and neither they nor the methods' agreement should be read as a forecast of whether or where a film grows. Each surface is one small, ideal patch, which is taken to stay as it is. A rate is that of the most reactive site that was found, however scarce, so a face with few such sites can seem as reactive as one with many. Steps, grain boundaries, dirt, later reactions, the precursor's decomposition in the gas and the growth of nuclei are left out, so a ratio of first steps' rates isn't a film's selectivity. This method's transition states missed our check against measurements: r²SCAN+rVV10 put 18 of 19, mostly of small molecules on silicon and metals, lower against the gas than experiments do, and was off by 0.38 eV on average (76% of their mean size, or 3.7 decades in a rate at 250 °C), and rev-vdW-DF2 by 0.30 eV (59%). A second check judged r²SCAN+rVV10's mean errors by pass marks that we fixed beforehand. Its measurements are mostly of small molecules, and its desorptions mostly of weakly bound ones, near 200 K. The 55 free-energy barriers to desorption from metals were 22% off, mostly too high, which passes, but is no better than guessing one value for all (rev-vdW-DF2 was 30% off, mostly too low, and misses). Without Au and Ag r²SCAN+rVV10's error is 32%, which would miss. The 31 on bare oxides and graphite were 18% off, which passes (rev-vdW-DF2 was 29% off, and misses). The 20 prefactors of desorption were 1.5 decades off, mostly too high, which only just passes, but is no better than guessing one value for all. The 16 free-energy barriers to a first reaction on metals were 26% off, mostly too low, which misses (rev-vdW-DF2 was 26% off, mostly too low, and misses). The 14 free-energy barriers to a layer's decomposition on metals were 51% off, mostly too high, which misses, and is no better than guessing one value for all (rev-vdW-DF2 was 50% off, and misses). The worst was four times too high, in a perfect layer that left its fragments no free site, and 3 more layers gave no value. The 10 chances that a precursor reacts at a collision were 4.2 decades off, too high in 8, which misses, and is no better than guessing one value for all (rev-vdW-DF2 was 4.0 decades off, too high in 8, and misses). About half of those references are our estimates from the dose that saturates a face, whereas the calculation is for its best site. The 12 chances that H₂ or CH₄ reacts at a collision with a metal were 1.6 decades off, too high in 12, which passes (rev-vdW-DF2 was 1.0 decades off, too high in 10, and passes). The 43 full layers' densities were 27% off, which misses. On metals the outcome was right for 42 of 43 molecules that react on heating, and 18 of 27 that leave whole, which misses. Another 5 of its slowest cases hadn't ended. No rate was checked for a precursor of Mo, Ru or Hf, on a native oxide, or for any precursor on a layer. The SiO₂ slab isn't in its lowest form. The values here count from the slab as it was prepared, unless they say otherwise.", "definitions": "Energies are electronic ones, in eV, with no zero-point term. A binding energy, a top and a reaction energy count from the surface and the molecule apart, and are negative where they lie lower. A reaction's top is its highest saddle, or what stands in for one, and its products may lie higher still. Its barrier is that top above the whole molecule's bound state, as it's given. No barrier was searched between that state and the gas or a path's start, so the desorption barrier is taken as the binding's size. A reaction's values are those of the site where its path was followed, and its product may lie lower at another. A table of the fastest reaction's rates takes each method's own fastest at each temperature. But on a layer each reaction's way in from the gas was followed too, and gives the top where it's the harder step. A layer's loss counts from the intact layer, with any co-reactant apart. It's that of one of the better-held molecules, so a weaker one may go sooner, and the last ones later. A method that has no value for it is given r²SCAN+rVV10's in the fates. Those and the uptakes are a freshly dosed layer's, before any co-reactant. A star marks what is bound to the surface, and ·H a molecule or ligand that has taken up a hydrogen.", "rates": {"about": "Rates are by transition-state theory, from each named method's energies on r²SCAN+rVV10's structures, with a value for each temperature. The spread is the range of the methods' logarithms. rev-vdW-DF2 and optB88-vdW are close kin, so their agreement shows little. Gases are ideal, with their translation, rigid rotation, symmetry number and spin. Calculated vibrations are r²SCAN+rVV10's harmonic ones, of the whole molecule and of the surface's light atoms that it engages. A small imaginary one counts as real, and any under 50 cm⁻¹ is raised to that. Estimated vibrations come from a rule of ours, which turns a gas's rigid motions into soft vibrations and is fitted to calculated ones, so their prefactors are only typical ones. On 919 calculated states, most of them outside that fit, it misses the free energy's thermal part by 12% on average (about 13-fold in a rate at 280 °C), and by far more with bulky ligands, so it's shifted to match a like calculated state where there is one. For a bulky precursor that is bonded or reacting on an insulator's layer, that shift instead comes from fits of ours to how tightly its structure is held, made on about 4,000 calculated states. With each face left out in turn, they miss those states' thermal part by 5% on average (about threefold in a rate at 250 °C). They're less sure in the most crowded states, and at a top that is no saddle. On a conductor's layer the same fits are used, and are less sure, since they were made on insulators. They're corrected there by half of their mean miss on the clean face, for that precursor or else for others. Every site is taken to cover 0.2 nm², to match the calculated one, to ignore its neighbours and to trap each molecule that strikes it while it's empty. Desorption follows from that by detailed balance. “At once” marks a constant over kT/h, about 10¹³ s⁻¹, where this theory fails and no spread is given. A reaction's rate is how fast an unreacted site is converted for good, if that were its only reaction. A product can fall back until its by-product leaves, or until a further step uses it up, which is assumed to take a second. Only the time that a site spends unreacted is counted, so a rate can exceed that step's. A layer's group that leaves as a molecule counts as lost only once it's in the gas. An H atom that splits off an arriving molecule on a metal is assumed not to return. The rate includes the wait for a molecule, so it can't exceed the collisions, and methods that all reach that limit may still differ on the barrier. Tunnelling, other conformers and a weakly bound molecule's free gliding are left out, so the spread isn't the whole error. These are single steps on an ideal face, and not rates of growth.", "celsius": [150, 250, 350], "pressures_Pa": {"precursor": 10, "inhibitor": 100}}, "surfaces": {"TiN(100)": {"is": "bare TiN(100)", "work_function_eV": {"r²SCAN+rVV10": 2.79}}, "SiO₂": {"is": "amorphous SiO₂ with 4.1 OH per nm²", "note": "This is one patch of 1.5 nm² of one glass, whose sites differ from each other and from other patches'. It has strained small rings, and hollows about 5 Å deep.", "its_form_here": "These are the values of another form of the surface, 0.02 eV below the prepared one in r²SCAN+rVV10, to which it relaxed once a molecule was taken off.", "slab's_band_edges_from_the_vacuum_eV": {"r²SCAN+rVV10": {"highest_filled": -7.92, "lowest_empty": -1.73}, "HSE06-D3(BJ)": {"highest_filled": -8.86, "lowest_empty": -1.55}}}}, "precursor_on_the_clean_surfaces": {"TiN(100)": {"cell": "1.16 nm², 104 atoms before the gas, 3×3 k-points and 540 eV", "whole_molecule": {"held_by": "2 bonds between its C and the face's Ti and 3 bonds between its O and the face's Ti", "shortest_distances_Å": {"its C to the face's Ti": 2.13, "its O to the face's Ti": 2.13}, "its_most_stretched_bond": "C–O, by 8%", "bader_charge_of_the_bound_molecule_e": -1.15, "binding_energy_eV": {"r²SCAN+rVV10": -1.53, "rev-vdW-DF2": -1.04, "optB88-vdW": -1.26, "spread": "0.49 eV (32%)"}, "vibrations": "calculated", "desorption": {"log10_prefactor_per_second_at_250_C": 19.3, "log10_rate_constant_per_second": {"r²SCAN+rVV10": [1.7, 5.1, 7.4], "rev-vdW-DF2": [7.6, 9.9, 11.4], "optB88-vdW": [5.0, 7.8, 9.6], "spread": [5.9, 4.8, 4.0]}}}, "fastest_reaction_by_r²SCAN+rVV10_at_250_C": {"equation": "Ru(tmm)(CO)₃ → Ru(tmm)(CO)₂* + CO*", "doubts": ["Some of these results are doubtful; see the notes after them."], "sort": "scission of its Ru–CO bond", "lengths_at_its_top_Å": {"Ru–C, parting": 2.74}, "bader_charge_of_the_gas's_atoms_at_its_end_e": -1.15, "barrier_eV": {"r²SCAN+rVV10": 0.76, "rev-vdW-DF2": 0.74, "optB88-vdW": 0.69, "spread": "0.07 eV (9%)"}, "top_eV": {"r²SCAN+rVV10": -0.77, "rev-vdW-DF2": -0.3, "optB88-vdW": -0.57, "spread": "0.47 eV (61%)"}, "reaction_energy_eV": {"r²SCAN+rVV10": -1.75, "rev-vdW-DF2": -1.32, "optB88-vdW": -1.57, "spread": "0.43 eV (25%)"}, "vibrations": "calculated", "log10_prefactor_per_second_at_250_C": 13.1, "notes_on_the_results": {"doubts": ["By r²SCAN+rVV10 at 250 °C its product mostly falls back, so its rate rests on the assumed further step, and would be higher if that is quicker, as when its parts move apart on the metal or one of them desorbs.", "Its reaction energy is that of a lower form of the product, to which no way was calculated."]}}, "other_reactions": [{"equation": "Ru(tmm)(CO)₃ → RuC₇H₆O₃*, with new covalent bonds", "r²SCAN+rVV10": {"reaction_energy_eV": -1.32}, "notes_on_the_results": {"doubts": ["At 250 °C its product mostly falls back."]}}, {"equation": "Ru(tmm)(CO)₃ → C₇H₅O₃Ru* + H*, by C–H scission, with the H going to the face's N", "r²SCAN+rVV10": {"top_eV": 0.39, "reaction_energy_eV": 0.11}, "notes_on_the_results": {"doubts": ["At 250 °C its product mostly falls back."]}}]}, "SiO₂": {"cell": "1.45 nm², 101 atoms before the gas, 1×1 k-points and 540 eV", "whole_molecule": {"held_by": "1 hydrogen bond between its O and the face's H", "shortest_distances_Å": {"its O to the face's H": 2.04}, "bader_charge_of_the_bound_molecule_e": 0.04, "binding_energy_eV": {"r²SCAN+rVV10": -0.86, "rev-vdW-DF2": -0.73, "optB88-vdW": -1.06, "HSE06-D3(BJ)": -0.93, "ωB97M-V": -0.89, "spread": "0.33 eV (38%)"}, "vibrations": "calculated", "desorption": {"log10_prefactor_per_second_at_250_C": 17.6, "log10_rate_constant_per_second": {"r²SCAN+rVV10": [8.8, 10.5, 11.6], "rev-vdW-DF2": [10.3, 11.7, 12.7], "optB88-vdW": [6.3, 8.5, 9.9], "HSE06-D3(BJ)": [7.9, 9.8, 11.0], "ωB97M-V": [8.4, 10.2, 11.4], "spread": [4.0, 3.2, 2.8]}}}, "fastest_reaction_by_r²SCAN+rVV10_at_250_C": {"equation": "O–H* + Ru(tmm)(CO)₃ → O–Ru(CO)₃(tmm·H)*", "doubts": ["Some of these results are doubtful; see the notes after them."], "sort": "addition of the face's O–H to its tmm ligand and its Ru", "lengths_at_its_top_Å": {"O–H, parting": 1.51, "H–C, forming": 1.3, "Ru–O, forming": 3.41}, "bader_charge_of_the_gas's_atoms_at_its_end_e": 0.73, "barrier_eV": {"r²SCAN+rVV10": 1.03, "rev-vdW-DF2": 0.96, "optB88-vdW": 0.96, "HSE06-D3(BJ)": 1.05, "ωB97M-V": 1.02, "spread": "0.09 eV (9%)"}, "top_eV": {"r²SCAN+rVV10": 0.17, "rev-vdW-DF2": 0.24, "optB88-vdW": -0.1, "HSE06-D3(BJ)": 0.12, "ωB97M-V": 0.13, "spread": "0.34 eV (200%)"}, "reaction_energy_eV": {"r²SCAN+rVV10": -1.23, "rev-vdW-DF2": -1.05, "optB88-vdW": -1.39, "HSE06-D3(BJ)": -1.19, "ωB97M-V": -1.33, "spread": "0.34 eV (28%)"}, "vibrations": "calculated", "log10_prefactor_per_second_at_250_C": 12.0, "notes_on_the_results": {"doubts": ["By r²SCAN+rVV10 at 250 °C its product mostly falls back, so its rate rests on the assumed further step, and would be higher if that is quicker.", "Its reaction energy is that of a lower form of the product, to which no way was calculated."]}}, "other_reactions": [{"equation": "Ru(tmm)(CO)₃ → Ru(tmm)(CO)₂* + CO", "doubts": ["Some of these results are doubtful; see the notes after them."], "r²SCAN+rVV10": {"reaction_energy_with_the_by_product_in_the_gas_eV": 0.93}, "notes_on_the_results": {"doubts": ["Its saddle is very loose, or another motion's."]}}]}}, "inhibitor_on_the_clean_surfaces": {"TiN(100)": {"cell": "1.16 nm², 104 atoms before the gas, 3×3 k-points and 510 eV", "doubts": ["Some of these results are doubtful; see the notes after them."], "whole_molecule": {"held_by": "2 bonds between its S and the face's Ti", "shortest_distances_Å": {"its S to the face's Ti": 2.69}, "bader_charge_of_the_bound_molecule_e": -0.04, "binding_energy_eV": {"r²SCAN+rVV10": -1.22, "rev-vdW-DF2": -1.1, "optB88-vdW": -1.21, "spread": "0.12 eV (10%)"}, "vibrations": "calculated", "desorption": {"log10_prefactor_per_second_at_250_C": 17.3, "log10_rate_constant_per_second": {"r²SCAN+rVV10": [4.0, 6.5, 8.2], "rev-vdW-DF2": [5.4, 7.7, 9.2], "optB88-vdW": [4.1, 6.7, 8.4], "spread": [1.4, 1.2, 1.0]}}}, "fastest_reaction_by_r²SCAN+rVV10_at_250_C": {"equation": "ethanedithiol → C₂H₅S₂* + H*, by S–H scission, with the H going to the face's N", "doubts": ["Some of these results are doubtful; see the notes after them."], "sort": "scission of its S–H bond at the face's N", "lengths_at_its_top_Å": {"S–H, parting": 1.53, "H–N, forming": 1.51}, "bader_charge_of_the_gas's_atoms_at_its_end_e": -0.27, "barrier_eV": {"r²SCAN+rVV10": 0.16, "rev-vdW-DF2": 0.19, "optB88-vdW": 0.23, "spread": "0.07 eV (44%)"}, "top_eV": {"r²SCAN+rVV10": -1.06, "rev-vdW-DF2": -0.91, "optB88-vdW": -0.98, "spread": "0.15 eV (14%)"}, "vibrations": "calculated", "log10_prefactor_per_second_at_250_C": 12.5, "notes_on_the_results": {"doubts": ["By r²SCAN+rVV10 at 250 °C its H could return within a second, so its rate holds only if that H is carried off."]}}, "log10_rate_of_the_fastest_reaction_per_site_per_second": {"r²SCAN+rVV10": [5.4, 5.4, 5.3], "rev-vdW-DF2": [5.4, 5.4, 5.3], "optB88-vdW": [5.4, 5.4, 5.3], "spread": [0.0, 0.0, 0.0]}, "other_reactions": [{"equation": "ethanedithiol → C₂H₅S₂* + H*, by S–H scission, on the face's metal atoms"}], "notes_on_the_results": {"doubts": ["The program warned of the electronic state or energy of the bound molecule (density in vacuum)."]}}, "SiO₂": {"cell": "1.45 nm², 101 atoms before the gas, 1×1 k-points and 540 eV", "whole_molecule": {"held_by": "2 hydrogen bonds between its S and the face's H", "shortest_distances_Å": {"its S to the face's H": 2.38}, "bader_charge_of_the_bound_molecule_e": 0.07, "binding_energy_eV": {"r²SCAN+rVV10": -0.89, "rev-vdW-DF2": -0.89, "optB88-vdW": -1.08, "HSE06-D3(BJ)": -1.02, "ωB97M-V": -0.88, "spread": "0.20 eV (22%)"}, "vibrations": "calculated", "desorption": {"log10_prefactor_per_second_at_250_C": 16.5, "log10_rate_constant_per_second": {"r²SCAN+rVV10": [7.2, 9.0, 10.2], "rev-vdW-DF2": [7.3, 9.1, 10.2], "optB88-vdW": [5.0, 7.2, 8.7], "HSE06-D3(BJ)": [5.7, 7.8, 9.1], "ωB97M-V": [7.4, 9.1, 10.3], "spread": [2.4, 1.9, 1.6]}}}, "fastest_reaction_by_r²SCAN+rVV10_at_250_C": {"equation": "OH* + ethanedithiol → C₂H₅S₂* + H₂O", "sort": "condensation of its S–H with the face's O–H group", "lengths_at_its_top_Å": {"S–H, parting": 1.97, "Si–O, parting": 1.79, "H–O, forming": 1.03, "Si–S, forming": 2.62}, "barrier_eV": {"r²SCAN+rVV10": 1.6, "rev-vdW-DF2": 1.62, "optB88-vdW": 1.73, "HSE06-D3(BJ)": 1.69, "ωB97M-V": 1.82, "spread": "0.22 eV (14%)"}, "top_eV": {"r²SCAN+rVV10": 0.71, "rev-vdW-DF2": 0.74, "optB88-vdW": 0.65, "HSE06-D3(BJ)": 0.67, "ωB97M-V": 0.94, "spread": "0.29 eV (41%)"}, "reaction_energy_with_the_by_product_in_the_gas_eV": {"r²SCAN+rVV10": 0.45, "rev-vdW-DF2": 0.38, "optB88-vdW": 0.34, "HSE06-D3(BJ)": 0.29, "ωB97M-V": 0.44, "spread": "0.16 eV (36%)"}, "the_same_with_the_product_settled_to_a_lower_form_which_the_rates_do_not_use_eV": {"r²SCAN+rVV10": 0.28, "rev-vdW-DF2": 0.23, "optB88-vdW": 0.15, "HSE06-D3(BJ)": 0.09, "ωB97M-V": 0.27, "spread": "0.19 eV (68%)"}, "desorption_barrier_of_the_by_product_eV": {"r²SCAN+rVV10": 0.68, "rev-vdW-DF2": 0.64, "optB88-vdW": 0.68, "HSE06-D3(BJ)": 0.65, "ωB97M-V": 0.61, "spread": "0.07 eV (10%)"}, "vibrations": "calculated", "log10_prefactor_per_second_at_250_C": 10.3}, "log10_rate_of_the_fastest_reaction_per_site_per_second": {"r²SCAN+rVV10": [-8.1, -8.6, -7.4], "rev-vdW-DF2": [-10.0, -8.8, -7.5], "optB88-vdW": [-8.4, -8.0, -6.8], "HSE06-D3(BJ)": [-6.7, -7.7, -7.0], "ωB97M-V": [-9.4, -9.2, -9.2], "spread": [3.3, 1.5, 2.4]}, "other_reactions": [{"equation": "ethanedithiol → C₂H₅S₂* + H*, by S–H scission, opening one of the face's Si–O bonds", "notes_on_the_results": {"doubts": ["At 250 °C its product mostly falls back."]}}]}}, "inhibitor_layers": {"TiN(100)": {"form": "a layer of C₂H₅S₂ from ethanedithiol, held by S–Ti bonds (ethanedithiol → C₂H₅S₂* + ½ H₂)", "doubts": ["Some of these results are doubtful; see the notes after them."], "molecules_in_the_cell": 6, "molecules_per_nm2": 3.4, "height_Å": 4.5, "bonds_to_the_face": {"S–Ti": {"for_each_molecule": 2.0, "mean_Å": 2.58}}, "share_of_the_face_hidden_from_above": 0.92, "widest_opening_from_above_Å": 1.5, "widest_opening_with_one_missing_Å": 4.2, "energy_of_adding_the_first_eV": {"r²SCAN+rVV10": -2.02, "rev-vdW-DF2": -1.77, "optB88-vdW": -1.9, "spread": "0.25 eV (12%)"}, "loss_by_heat": {"equation": "C₂H₅S₂* → C₂H₄ + HS* + S*", "doubts": ["Some of these results are doubtful; see the notes after them."], "top_eV": {"r²SCAN+rVV10": 1.6, "rev-vdW-DF2": 1.52, "optB88-vdW": 1.42, "spread": "0.18 eV (11%)"}, "reaction_energy_eV": {"r²SCAN+rVV10": 0.33, "rev-vdW-DF2": 0.44, "optB88-vdW": 0.28, "spread": "0.16 eV (48%)"}, "vibrations": "calculated and estimated", "log10_rate_of_crossing_its_top_per_molecule_per_second": {"r²SCAN+rVV10": [-4.0, -0.4, 2.0], "rev-vdW-DF2": [-3.1, 0.3, 2.6], "optB88-vdW": [-1.9, 1.2, 3.4], "spread": [2.1, 1.6, 1.4]}, "notes_on_the_results": {"doubts": ["By r²SCAN+rVV10 at 250 °C its product mostly falls back, so its rate of crossing is an upper limit on its decomposing by this path.", "Bonds other than its own changed too, and the energies include that.", "In C₂H₅S₂* → C₂H₄ + HS* + S* nothing was followed to the gas. Its products lie where the path ended, which may be far above their lowest places. So the molecule may decompose nearly as fast as it crosses that top.", "Its molecules also rest on the face by a fully bonded N, O or S. Scissions at that atom weren't searched, so the layer may go far sooner than this."]}}, "notes_on_the_results": {"doubts": ["The program warned of the cell with 7 molecules (density in vacuum)."]}}, "SiO₂": {"form": "a layer of C₂H₅S₂ and H from ethanedithiol, held by S–Si bonds, in which each molecule has opened one of the face's own bonds (ethanedithiol → C₂H₅S₂* + H*)", "doubts": ["Some of these results are doubtful; see the notes after them."], "molecules_in_the_cell": 5, "molecules_per_nm2": 3.4, "height_Å": 3.5, "bonds_to_the_face": {"S–Si": {"for_each_molecule": 1.0, "mean_Å": 2.12}}, "share_of_the_face_hidden_from_above": 0.87, "widest_opening_from_above_Å": 2.1, "widest_opening_with_one_missing_Å": 3.6, "face's_protons_left_in_the_cell": {"O–H": 10}, "energy_of_adding_the_first_eV": {"r²SCAN+rVV10": -1.3, "rev-vdW-DF2": -1.18, "optB88-vdW": -1.34, "HSE06-D3(BJ)": -1.42, "ωB97M-V": -1.28, "spread": "0.24 eV (18%)"}, "notes_on_the_results": {"doubts": ["By r²SCAN+rVV10 this form wouldn't be taken up in 100 s at 100 Pa and then stay for a second, between 100 and 300 °C, so the layer may not form.", "Its first molecule's energy is -1.30 eV in r²SCAN+rVV10, where the separate calculation of its reactions on the clean face gave -0.52, at another site or in another pose or cell."]}}}, "precursor_on_a_full_layer": {"TiN(100)": {"note": "These take the layer as given, though r²SCAN+rVV10 doesn't show it to stay at 350 °C.", "cell": "1.78 nm², with 214 atoms in the slab and its layer, 2×2 k-points and a cutoff of 540 eV", "not_searched": ["The clean face's reaction Ru(tmm)(CO)₃ → C₇H₅O₃Ru* + H*, by C–H scission, with the H going to the face's N wasn't searched here.", "The clean face's reaction Ru(tmm)(CO)₃ → RuC₇H₆O₃*, with new covalent bonds wasn't searched here."], "whole_molecule": {"held_by": "no bond or hydrogen bond, going by distances", "shortest_distances_Å": {"its O to the face's Ti": 2.87}, "height_of_its_Ru_above_the_undisturbed_layer's_highest_heavy_atom_Å": 1.9, "bader_charge_of_the_bound_molecule_e": -0.06, "binding_energy_eV": {"r²SCAN+rVV10": -0.52, "rev-vdW-DF2": -0.38, "optB88-vdW": -0.59, "spread": "0.21 eV (40%)"}, "vibrations": "estimated", "desorption": {"log10_rate_constant_per_second": {"r²SCAN+rVV10": [12.7, "at once", "at once"], "rev-vdW-DF2": ["at once", "at once", "at once"], "optB88-vdW": [11.9, 13.0, "at once"]}}}, "fastest_reaction_by_r²SCAN+rVV10_at_250_C": {"equation": "[C₂H₅S₂]* + Ru(tmm)(CO)₃ → [C₂H₅S₂]Ru(tmm)(CO)₂* + CO, where the inhibitor's group is in square brackets", "doubts": ["Some of these results are doubtful; see the notes after them."], "sort": "an attack at a lone pair of the inhibitor's S", "lengths_at_its_top_Å": {"Ru–C, parting": 2.95, "Ru–S, forming": 3.71}, "barrier_eV": {"r²SCAN+rVV10": 1.69, "rev-vdW-DF2": 1.61, "optB88-vdW": 1.53, "spread": "0.16 eV (9%)"}, "top_eV": {"r²SCAN+rVV10": 1.17, "rev-vdW-DF2": 1.23, "optB88-vdW": 0.94, "spread": "0.29 eV (25%)"}, "reaction_energy_with_the_by_product_in_the_gas_eV": {"r²SCAN+rVV10": 0.59, "rev-vdW-DF2": 0.68, "optB88-vdW": 0.48, "spread": "0.20 eV (34%)"}, "desorption_barrier_of_the_by_product_eV": {"r²SCAN+rVV10": 0.1, "rev-vdW-DF2": 0.08, "optB88-vdW": 0.12, "spread": "0.04 eV (40%)"}, "vibrations": "estimated", "log10_prefactor_per_second_at_250_C": 13.0, "notes_on_the_results": {"doubts": ["Its saddle wasn't followed down to the reactants and the products.", "The search met a form of the layer that lies 0.44 eV below the one that it was given, and its energies count from that."]}}, "log10_rate_of_the_fastest_reaction_per_site_per_second": {"r²SCAN+rVV10": [-15.0, -12.3, -10.4], "rev-vdW-DF2": [-15.7, -12.8, -10.8], "optB88-vdW": [-12.2, -10.0, -8.5], "spread": [3.5, 2.8, 2.3]}, "other_reactions": [{"equation": "Ru(tmm)(CO)₃ → Ru(tmm)(CO)₂* + CO*", "doubts": ["Some of these results are doubtful; see the notes after them."], "r²SCAN+rVV10": {"reaction_energy_eV": 0.25}, "notes_on_the_results": {"doubts": ["At 250 °C its product mostly falls back.", "Its saddle wasn't followed down to the reactants and the products.", "The search met a form of the layer that lies 0.44 eV below the one that it was given, and its energies count from that."]}}], "notes_on_the_results": {"doubts": ["The search met a form of the layer that lies 0.44 eV below the one that it was given, and its energies count from that."]}}, "SiO₂": "It wasn't calculated, since this layer isn't shown to stay at any of these temperatures, by any of the methods."}, "precursor_on_a_layer_with_one_molecule_missing": {"TiN(100)": {"note": "These take the layer as given, though r²SCAN+rVV10 doesn't show it to stay at 350 °C.", "cell": "1.78 nm², with 205 atoms in the slab and its layer, 2×2 k-points and a cutoff of 540 eV", "not_searched": ["The clean face's reaction Ru(tmm)(CO)₃ → C₇H₅O₃Ru* + H*, by C–H scission, with the H going to the face's N wasn't searched here.", "The clean face's reaction Ru(tmm)(CO)₃ → RuC₇H₆O₃*, with new covalent bonds wasn't searched here."], "whole_molecule": {"held_by": "bonding of its O to the face's Ti", "shortest_distances_Å": {"its O to the face's Ti": 2.29}, "height_of_its_Ru_above_the_undisturbed_layer's_highest_heavy_atom_Å": 1.4, "bader_charge_of_the_bound_molecule_e": -0.08, "binding_energy_eV": {"r²SCAN+rVV10": -0.9, "rev-vdW-DF2": -0.72, "optB88-vdW": -1.0, "spread": "0.28 eV (31%)"}, "vibrations": "estimated", "desorption": {"log10_prefactor_per_second_at_250_C": 17.3, "log10_rate_constant_per_second": {"r²SCAN+rVV10": [7.4, 9.4, 10.6], "rev-vdW-DF2": [9.6, 11.1, 12.1], "optB88-vdW": [6.2, 8.4, 9.8], "spread": [3.4, 2.7, 2.3]}}}, "fastest_reaction_by_r²SCAN+rVV10_at_250_C": {"equation": "[C₂H₅S₂]* + Ru(tmm)(CO)₃ → [C₂H₅S₂]Ru(tmm)(CO)₂* + CO, where the inhibitor's group is in square brackets", "doubts": ["Its way in between the inhibitors wasn't followed all the way from the gas, and may have a higher point.", "Some of these results are doubtful; see the notes after them."], "sort": "an attack at a lone pair of the inhibitor's S", "lengths_at_its_top_Å": {"Ru–C, parting": 2.61, "Ru–S, forming": 3.14}, "barrier_eV": {"r²SCAN+rVV10": 1.73, "rev-vdW-DF2": 1.69, "optB88-vdW": 1.64, "spread": "0.09 eV (5%)"}, "reaction_energy_with_the_by_product_in_the_gas_eV": {"r²SCAN+rVV10": 0.05, "rev-vdW-DF2": 0.24, "optB88-vdW": -0.04, "spread": "0.28 eV"}, "desorption_barrier_of_the_by_product_eV": {"r²SCAN+rVV10": 0.22, "rev-vdW-DF2": 0.19, "optB88-vdW": 0.26, "spread": "0.07 eV (32%)"}, "vibrations": "estimated", "log10_prefactor_per_second_at_250_C": 12.1, "notes_on_the_results": {"doubts": ["Its saddle wasn't followed down to the reactants and the products.", "The search met a form of the layer that lies 0.24 eV below the one that it was given, and its energies count from that.", "Other bonds changed too, or an inhibitor was pushed up, and the energies include that."]}}, "log10_rate_of_the_fastest_reaction_per_site_per_second": {"r²SCAN+rVV10": [-11.5, -9.6, -8.2], "rev-vdW-DF2": [-13.3, -11.0, -9.4], "optB88-vdW": [-9.3, -7.8, -6.7], "spread": [4.0, 3.2, 2.7]}, "notes_on_the_results": {"doubts": ["The search met a form of the layer that lies 0.24 eV below the one that it was given, and its energies count from that."]}}, "SiO₂": "It wasn't calculated, since this layer isn't shown to stay at any of these temperatures, by any of the methods."}, "comparison": {"about": "These are calculated steps on ideal slabs, and no forecast of whether or where a film grows, even where the methods agree. A rule that we built on such steps called 22 of 50 published cases of selective deposition rightly (44%), where always saying “no selectivity” gets 25. What follows comes from the same states as the rates above. The precursor's uptake is how often an empty site gains it for at least a second. Where the bound molecule stays that long, every collision is assumed to count, less any that a calculated saddle before that state turns back. Otherwise it's the collisions times the chance of its likeliest reaction that leaves its central atom there. It has a range where a product can fall back or carry that atom off, or where the whole molecule, if it ignored its neighbours, would fill most sites but leaves within a second, as the further step that uses that state up takes a second or no time. Where r²SCAN+rVV10 has a by-product leave within that second, its calculated exit is the further step, and gives no range. By our own criterion the inhibitor stays where a lone molecule takes the layer's form within 100 s at 100 Pa, and then can't return to the gas within a second. A form that loses an H to a metal, or an acidic one to a bare metallic nitride's N or a metal's adsorbed O (whose hop to the metal is assumed), stays instead unless it's over 0.2 eV uphill in free energy, with that H adsorbed or gone as H₂ at 0.1 Pa, and always where we lack the H's energy. The layer is then taken to be complete, unless heat removes one of its molecules, or takes one over the top of a scission on a metal (other than a β hydrogen's), within a second, which may only thin it, and the precursor then has no rate. Nor has it where a form that wouldn't last crosses such a top, or loses one of two fragments other than H, sooner than it returns to the gas. Otherwise, where no form stays the surface is taken to be clean, though a few molecules may still break there, and where only another form does, whose layer wasn't calculated, the precursor has no rate. A layer is full by our own cut-off on what a further molecule gains, and a missing molecule's site is as it was before the inhibitor came. Further bonds, cross-links and reactions of a molecule's leftover ligands are left out, and only a few sorts of loss were searched. A form that has given off a by-product is assumed not to return, though on a hydroxylated oxide it might, by taking a neighbouring OH's proton.", "the_inhibitor's_fate": {"TiN(100)": {"note": "These leave out a possible way of decomposing, which wasn't searched.", "r²SCAN+rVV10": ["stays", "stays", "thins or decomposes"], "rev-vdW-DF2": ["stays", "thins or decomposes", "thins or decomposes"], "optB88-vdW": ["stays", "thins or decomposes", "thins or decomposes"]}, "SiO₂": {"r²SCAN+rVV10": ["doesn't stay by the paths that were found", "doesn't stay by the paths that were found", "doesn't stay by the paths that were found"], "rev-vdW-DF2": ["doesn't stay by the paths that were found", "doesn't stay by the paths that were found", "doesn't stay by the paths that were found"], "optB88-vdW": ["doesn't stay by the paths that were found", "doesn't stay by the paths that were found", "doesn't stay by the paths that were found"], "HSE06-D3(BJ)": ["doesn't stay by the paths that were found", "doesn't stay by the paths that were found", "doesn't stay by the paths that were found"], "ωB97M-V": ["doesn't stay by the paths that were found", "doesn't stay by the paths that were found", "doesn't stay by the paths that were found"]}}, "log10_of_the_precursor's_uptake_on_TiN(100)_over_that_on_SiO₂": {"without the inhibitor": {"r²SCAN+rVV10": [7.6, "6.8 to 8.0", "3.2 to 9.5"], "rev-vdW-DF2": ["5.3 to 7.1", "2.6 to 7.3", "0.3 to 8.0"], "optB88-vdW": [4.2, "1.8 to 5.7", "-0.4 to 6.8"], "spread": [3.4, 5.0, 3.6]}}, "at_250_C": {"the inhibitor": "By r²SCAN+rVV10, on TiN(100) the inhibitor stays, and on SiO₂ it doesn't stay by the paths that were found. On TiN(100) the layer's form lasts only if the H that it loses is carried off. On TiN(100) heat breaks up a better-held molecule of the layer in very roughly 10^0 s (C₂H₅S₂* → C₂H₄ + HS* + S*, +0.3 eV), though its fragments may rejoin. What that leaves can differ from the calculated gap. On TiN(100) the layer may decompose far sooner than calculated, by a scission that wasn't searched. On TiN(100) no rate is given for the layer's loss by H₂. By rev-vdW-DF2 and optB88-vdW, on TiN(100) it thins or decomposes.", "without the inhibitor": "By r²SCAN+rVV10, on TiN(100) the precursor is taken up by reacting (Ru(tmm)(CO)₃ → Ru(tmm)(CO)₂* + CO*), at about 10^3 s⁻¹, or at about 10^4 s⁻¹ if the product of another path (Ru(tmm)(CO)₃ → RuC₇H₆O₃*, with new covalent bonds), which can fall back, is used up at once. On SiO₂ the precursor is taken up by reacting (O–H* + Ru(tmm)(CO)₃ → O–Ru(CO)₃(tmm·H)*), at about 10^-4 s⁻¹. Its calculated uptake is at least tenfold faster on TiN(100) by all 3 methods."}}, "run_times": {"about": "Measured hours of all the calculations that this pair draws on, most of which other records share. A card is a GPU.", "programs": ["dft", "dft", "PET-MAD-S 1.6.0", "dft-python", "simple-dftd3 1.7"], "r²SCAN+rVV10": {"core_hours": 1362.03}, "rev-vdW-DF2": {"core_hours": 175.08}, "optB88-vdW": {"core_hours": 228.0}, "HSE06-D3(BJ)": {"core_hours": 1.39, "card_hours": 0.12}, "ωB97M-V": {"core_hours": 5.01, "card_hours": 0.27}, "searches, and other runs": {"core_hours": 571.78, "card_hours": 0.26}}}